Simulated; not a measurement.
{"formula": "Sc3IrZn", "space_group": "Cmcm", "property": "relaxed structure and formation energy", "method": {"name": "r²SCAN", "program": "dft", "known_error": "On alloys and other crystals with few anions or none in our tests, it missed measured formation enthalpies by 0.05 eV per atom and volumes by 1.5% on average. Its competing phases and elements may have used any of our builds. Put on one zero, their energies agreed within 0.13 meV per atom in nine of ten, but about one magnetic run in fifty ended in another state."}, "notes": ["A learned potential took the relaxation's first steps, and DFT finished it. No distortion of lower symmetry was looked for, except any that an order of spins or orbitals brings, so the crystal may be unstable against one.", "The values with spin–orbit coupling rest on a further run, with no atom moved. All the others leave it out.", "The hull is built from a list of measured and predicted phases of these elements, in the same method. Most of those were relaxed by a learned potential and then loosely by DFT, which in a few left the potential's cell as it was.", "In our tests the cohesive energies of 22 transition metals missed by 0.4 eV per atom on average, and a compound carries its elements' errors in proportion.", "The states at the Fermi level are averaged over about 0.1 eV.", "A label such as Sc1 counts that element's sites, in the structure's order.", "The formation energy is relative to hcp Sc (ferromagnetic in r²SCAN, unlike the real metal; the moments lower that metal by about 40 meV per Sc atom), fcc Ir and hcp Zn.", "Our list of phases has no other structure of this formula, so none was compared."], "structure": {"cell": {"a": 4.616, "b": 17.946, "c": 4.627}, "sites": [["Sc", "4c", 0, 0.071, 0.25], ["Sc", "4c", 0, 0.2497, 0.25], ["Sc", "4c", 0, 0.4275, 0.25], ["Ir", "4c", 0, 0.8425, 0.25], ["Zn", "4c", 0, 0.6599, 0.25]], "relaxed_in": "r²SCAN", "before_relaxation": {"source": "a calculated one from the Alexandria database", "space_group": "Cmcm", "cell": {"a": 4.642, "b": 17.947, "c": 4.641}, "sites": [["Sc", "4c", 0, 0.0695, 0.25], ["Sc", "4c", 0, 0.2496, 0.25], ["Sc", "4c", 0, 0.4293, 0.25], ["Ir", "4c", 0, 0.843, 0.25], ["Zn", "4c", 0, 0.6585, 0.25]]}}, "values": {"formation_energy_eV_per_atom": -0.616, "energy_above_hull_meV_per_atom": 73, "cohesive_energy_eV_per_atom": 4.75, "band_gap_eV": 0.0, "states_at_fermi_level_per_eV_per_atom": 0.45, "unenhanced_sommerfeld_coefficient_mJ_per_K2_per_mol_of_atoms": 1.06, "density_g_per_cm3": 6.8, "volume_Å3_per_atom": 19.17, "magnetic_order": "none", "formation_energy_with_spin_orbit_eV_per_atom": -0.613, "band_gap_with_spin_orbit_eV": 0.0, "states_at_fermi_level_with_spin_orbit_per_eV_per_atom": 0.45, "dimensions_of_bonding": 3, "is_polar": false, "nearest_neighbours_Å": {"Sc–Ir": 2.77, "Sc–Zn": 2.8}, "neighbours": {"Sc1": "2 Ir at 2.79 Å, 2 Zn at 2.81 Å and 9 Sc at 3.21 to 3.46 Å", "Sc2": "4 Zn (2 at 2.81 and 2 at 2.83 Å), 4 Ir (2 at 2.84 and 2 at 2.85 Å) and 6 Sc (1 at 3.19, 1 at 3.21 and 4 at 3.27 Å)", "Sc3": "2 Ir at 2.77 Å, 2 Zn at 2.80 Å and 9 Sc at 3.19 to 3.48 Å", "Ir": "8 Sc at 2.77 to 2.85 Å and 5 Zn (4 at 3.27 and 1 at 3.28 Å)", "Zn": "8 Sc (2 at 2.80, 4 at 2.81 and 2 at 2.83 Å) and 5 Ir (4 at 3.27 and 1 at 3.28 Å)"}, "lowest_mixture_of_other_formulas": [{"formula": "Sc6IrZn5", "space_group": "Cmmm", "share_of_atoms": 0.441, "formation_energy_eV_per_atom": -0.55, "structure_is_from": "Alexandria"}, {"formula": "Sc11Ir4", "space_group": "Fm-3m", "share_of_atoms": 0.429, "formation_energy_eV_per_atom": -0.746, "structure_is_from": "the Materials Project"}, {"formula": "Sc4Ir3Zn", "space_group": "R-3m", "share_of_atoms": 0.131, "formation_energy_eV_per_atom": -0.968, "structure_is_by_analogy": true}], "energy_above_that_mixture_meV_per_atom": 73}, "notes_on_the_results": {"notes": ["No lower state came from starting with parallel or opposed spins. The first, coarse run had moments, which died in the relaxation."]}, "run_times": {"relaxation_and_ground_state": ["The learned potential PET-MAD, first guess at the structure, which DFT may not use (10 atoms): 11 s on 4 vCPUs (Intel Xeon).", "r²SCAN single point, 9 runs (10 atoms): from 11 s (48 k-points, spin-polarised) to 47 s (160 k-points, spin-polarised, light settings) on 4 vCPUs, summing to 4.2 min.", "r²SCAN single point, 2 runs (20 atoms, 80 k-points, spin-polarised, light settings): 14 to 22 s each on 16 vCPUs (AMD EPYC).", "r²SCAN relaxation, 2 runs (10 atoms, 224 k-points, spin-polarised): 23 s (9 steps) and 52 s (11 steps) on 16 vCPUs.", "r²SCAN single point with band energies (10 atoms, 280 k-points, bands at 214 k-points): 12 s on 16 vCPUs (AMD EPYC).", "r²SCAN single point with density of states (10 atoms, 100 k-points, 800-point k-mesh for the density of states): 7 s on 16 vCPUs (AMD EPYC).", "r²SCAN+SOC single point with density of states (10 atoms, 100 k-points, 800-point k-mesh for the density of states): 24 s on 16 vCPUs (AMD EPYC).", "Together these used 59 vCPU-minutes."]}}